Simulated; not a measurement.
{"formula": "V3O7", "space_group": "C2/c", "property": "surface energy and band edges", "of": {"face": "(0 0 1)", "termination": "O, with O at 0.41 Å and V2O2 at 0.62 Å beneath it as cut"}, "method": {"name": "r²SCAN+U (U = 1 eV on V) on a slab", "program": "dft", "known_error": "Magnets with a gap are untested, and on ten faces of other crystals ionisation energies were on average 0.8 eV too low in r²SCAN and 0.4 eV off in HSE06, and up to 1.7 and 1.1 too low. No slab in those tests had a U."}, "notes": ["Those differ slightly, which adds to the error of any difference between the runs, and can by itself fail a check.", "The slab was started in the crystal's magnetic order, and no other was tried at the face.", "The moments are sizes, for each element's outermost atoms, however deep those lie. Each is within a sphere whose radius is about 0.4 of its atom's shortest bond, so a change in that bond at the face changes the value by that alone.", "The cut breaks 9.9 V–O (1.99 to 2.01 Å) bonds per nm², for the two new faces together.", "In the slab's middle, the orbitals that have a U started from the crystal's own filling. Near its faces they went on from a thinner slab's, which had started from that too. The free atoms were slightly shaken. The outer ions' other fillings weren't searched, and one may lie lower.", "The slab is bare and stoichiometric. A learned potential (PET-OMat) chose its cut and starting positions, from which r²SCAN+U relaxed it, with its middle held. A reconstruction may have been missed.", "The remaining notes are on the crystal's structure and ground state.", "r²SCAN+U can choose the wrong magnetic order, or give one to a crystal that really has none.", "A U can give moments to a compound with one d electron that really has none, as it does the metal SrVO₃, and VO₂, whose ions really pair."], "caution": "Some of these results are doubtful; see the notes after them.", "structure": {"cell": {"a": 22.075, "b": 3.654, "c": 18.294, "beta": 95.71}, "sites": [["V", "4e", 0, 0.1915, 0.25], ["V", "8f", 0.0315, 0.2514, 0.4445], ["V", "8f", 0.1614, 0.2544, 0.2542], ["V", "8f", 0.1702, 0.2454, 0.6241], ["V", "8f", 0.195, 0.186, 0.4404], ["O", "4e", 0, 0.7455, 0.25], ["O", "8f", 0.0026, 0.2481, 0.1405], ["O", "8f", 0.0238, 0.2501, 0.9744], ["O", "8f", 0.0891, 0.251, 0.2668], ["O", "8f", 0.1019, 0.2442, 0.5906], ["O", "8f", 0.1058, 0.2461, 0.4362], ["O", "8f", 0.1722, 0.2467, 0.7311], ["O", "8f", 0.183, 0.2536, 0.1529], ["O", "8f", 0.1929, 0.2603, 0.9396], ["O", "8f", 0.204, 0.2517, 0.3349], ["O", "8f", 0.2137, 0.2528, 0.5483]], "relaxed_in": "r²SCAN+U (U = 1 eV on V)", "starting_structure": "a calculated one from the Materials Project", "slab": {"atoms": 120, "thickness_A": 36.4, "surface_cell": {"a": 3.65, "b": 11.19, "gamma": 99.4}}}, "values": {"surface_energy_J_per_m2": 0.75, "ionisation_energy_eV": 6.44, "electron_affinity_eV": 5.59, "gap_at_face_eV": 0.84, "tensile_surface_stress_averaged_over_directions_N_per_m": 2.1, "outer_atoms_move_out_from_slab_middle_A": {"O": -0.12}, "moment_within_spheres_of_topmost_atoms_μB": {"V": {"least": 0.08, "greatest": 0.7}}, "their_moment_within_spheres_in_the_crystal_μB": {"V": {"least": 0.04, "greatest": 0.71}}}, "ground_state": {"method": "r²SCAN+U", "program": "dft", "energy_above_hull_meV_per_atom": 1, "magnetic_order": "ferromagnetic", "kind_of_order_is_decided_in_this_method": false}, "notes_on_the_results": {"notes": ["A calculation of the band edges in HSE06 failed.", "Another cut of this face, which the learned potential puts about as low or lower, wasn't calculated to the end or failed a check.", "The remaining notes are on the crystal's structure and ground state.", "The magnetic order is undecided, since the lowest states are too close to rank with confidence.", "The gap depends on the order: in r²SCAN+U and on the same k-points, another state, with opposed spins and no net moment, has a gap that is 0.07 eV wider."]}, "run_times": {"this_property": ["The learned potential PET-OMat, first guess at the structure, which DFT may not use (60 atoms): 16 s on 4 vCPUs (Intel Xeon).", "The learned potential PET-OMat, screening and relaxations of candidate slabs, 5 runs: from 11 s (at most 96 atoms) to 35 min (at most 200 atoms, 12 faces) on 16 vCPUs (AMD EPYC), summing to 53 min.", "r²SCAN+U relaxation in a fixed cell, 9 runs (spin-polarised): from 3.0 min (60 atoms, 14 k-points, cell with vacuum, 7 steps) to 25 min (120 atoms, 7 k-points, cell with vacuum, 21 steps) on 16 vCPUs (AMD EPYC), summing to 95 min.", "r²SCAN+U relaxation in a fixed cell (120 atoms, 20 k-points, spin-polarised, cell with vacuum, 6 steps): 11 min on 32 vCPUs (AMD EPYC).", "r²SCAN+U single point, 12 runs (spin-polarised): from 33 s (60 atoms, 5 k-points, cell with vacuum) to 7.9 min (120 atoms, 24 k-points, cell with vacuum) on 16 vCPUs (AMD EPYC), summing to 37 min.", "r²SCAN+U single point, 3 runs (spin-polarised, cell with vacuum): from 5.9 min (120 atoms, 30 k-points) to 50 min (180 atoms, 30 k-points) on 32 vCPUs, summing to 65 min.", "r²SCAN+U single point with band energies, 4 runs (spin-polarised): from 22 s (60 atoms, 12 k-points, bands at 1 k-point) to 12 min (120 atoms, 24 k-points, bands at 26 k-points, cell with vacuum) on 16 vCPUs (AMD EPYC), summing to 20 min.", "HSE06 single point with band energies (60 atoms, 12 k-points, bands at 1 k-point, spin-polarised): 2.1 min on 32 vCPUs (AMD EPYC).", "HSE06 single point (60 atoms, 5 k-points, spin-polarised, cell with vacuum): 57 min on 16 vCPUs (AMD EPYC).", "r²SCAN+U single point, 2 runs (120 atoms, spin-polarised, cell with vacuum): 1.8 h (24 k-points) and 10 h (75 k-points) on 32 vCPUs.", "HSE06 single point, unfinished (60 atoms, 10 k-points, spin-polarised, cell with vacuum): 20 h on 16 vCPUs (AMD EPYC).", "Together these used 820 vCPU-hours.", "These runs were for 5 cuts of its faces together."]}}